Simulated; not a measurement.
{"formula": "La6PtAu5", "space_group": "Immm", "property": "optical response and colour of a metal", "method": {"name": "r²SCAN", "program": "dft", "known_error": "In our tests on 21 metals, its reflectance near 633 nm missed the measured one by 4 percentage points in the median, but by 19 to 28 in copper, TiN and AuAl₂, and in an earlier test by 38 in VN."}, "notes": ["The spectrum is that of independent particles, without local fields or spin–orbit coupling. The free electrons' damping isn't calculated, but taken as 0.1 eV. The transitions between bands are smeared by 0.1 eV, and their lifetimes, which would smooth peaks and dips, are left out.", "A reflectance is a flat surface's at normal incidence, and the colour is that of its mirror reflection in daylight. They and ε are means over polarisations. The film is free-standing and has that mean ε, and the sunlight is AM1.5G. The sphere is far smaller than the wavelength, and a value for a range is a mean over photon energy. The dip is the lowest clear local minimum from 390 to 750 nm, and its place is only rough.", "r²SCAN puts the filled d bands of Au too high, so any transitions from them begin too low, in a true metal by some tenths of an eV. r²SCAN misplaces the f levels of La, so the transitions from or to them are unreliable.", "The lowest plasmon is taken as the first energy at which ε₁ rises through zero with an ε₂ under 2, or under 5 if that zero is sharp. The strongest peak of energy loss can lie far higher. Over 8 eV ε₁ often grazes zero, so the plasmon can be many eV wide, and another zero could have counted. Its energy hasn't been tested against measurement."], "values": {"unscreened_plasma_energy_of_free_electrons_eV": 4.39, "least_unscreened_plasma_energy_over_polarisations_eV": 4.1, "polarisation_of_plasmon_and_onset": "along b", "lowest_plasmon_eV": 10.48, "interband_onset_eV": null, "reflectance_percent": {"450 nm": 37, "550 nm": 67, "633 nm": 60, "650 nm": 58}, "permittivity_at_633_nm": {"ε1": -6.1, "ε2": 19}, "dip_in_reflectance": {"wavelength_nm": 740, "reflectance_percent": 54}, "interband_ε2": {"0.5 eV": 47, "0.75 eV": 27, "1 eV": 21, "1.25 eV": 17, "1.5 eV": 14, "2 eV": 18, "3 eV": 5.8, "5 eV": 11}, "plasmonic_quality_−ε1/ε2_at_633_nm": 0.32, "colour_CIELAB": {"L*": 84, "a*": -8, "b*": 25, "C*": 26}, "sunlight_absorbed_by_an_opaque_piece_percent": 39, "daylight_through_a_10_nm_film_percent": 37, "width_of_hyperbolic_range_eV": 0.0, "absorption_of_a_small_sphere_in_water_um2_per_um3": {"400 to 700 nm": 30, "700 to 1350 nm": 7.3}, "mean_interband_ε2_from_800_to_2500_nm": 23}, "structure": {"cell": {"a": 5.275, "b": 7.521, "c": 15.961}, "sites": [["La", "4g", 0, 0.2398, 0], ["La", "8l", 0, 0.2562, 0.3389], ["Pt", "2b", 0, 0.5, 0.5], ["Au", "2c", 0.5, 0.5, 0], ["Au", "4i", 0, 0, 0.1809], ["Au", "4j", 0.5, 0, 0.3339]], "relaxed_in": "r²SCAN", "starting_structure": "a calculated one from the Alexandria database"}, "ground_state": {"method": "r²SCAN", "program": "dft", "energy_above_hull_meV_per_atom": 75, "magnetic_order": "none"}, "notes_on_the_results": {"notes": ["The free electrons' plasma energy is 4.39 eV (4.5 along a, 4.6 along b and 4.1 along c). The plasmon is given for light polarised along b, where the crystal conducts best. That polarisation's ε₁ first rises through zero at 2.96 eV, but with an ε₂ of 6.0 that is too damped to count as a plasmon. The lowest zero that is sharp, or has little loss, is the plasmon at 10.48 eV.", "Up to 8 eV, the mean ε₂ of the transitions between bands has local peaks of 19 at 1.9 eV and 13 at 4.8 eV. For light polarised along b, the ε₂ of the transitions between bands is already over 1 at 0.3 eV, the lowest energy that is looked at, so no onset is given. A clear window, in which it stays under 1 just above the plasmon, is looked for only where the plasmon lies under 5 eV.", "Between 0.5 and 5 eV, a small sphere of it in water absorbs with its most prominent peak at 2.57 eV, where its cross-section for each volume is 48 μm² per μm³ and ε is −3.0 + 5.5i for the polarisation that absorbs most. The sphere's plasmon needs ε₁ near −3.5 and a small ε₂."]}, "run_times": {"this_property": ["r²SCAN single point with independent-particle optics (12 atoms, 192 k-points, 96-point k-mesh for the optics, 256 bands, k·p interpolation between the k-points): 4.7 min on 4 vCPUs (Intel Xeon)."]}}